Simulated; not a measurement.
{"formula": "Rb2TiSe3", "space_group": "P-1", "property": "effective masses", "method": {"name": "r²SCAN+rVV10 without spin–orbit coupling or phonons, as the bare bands' conductivity masses, averaged over each edge's carriers at 300 K", "program": "The DFT code and BoltzTraP2 26.3.1"}, "notes": ["A carrier's mass is the harmonic mean over directions.", "The distance to the next band is the least at one k-point, among the states within 0.1 eV of the edge.", "Values are capped at 50 mₑ. A heavier mass is only rough, and the interpolation's noise can make it far too light.", "Coordinates of k are in the reciprocal axes of the conventional cell.", "The remaining notes are on the crystal's structure and ground state.", "The gap in r²SCAN+rVV10 is typically 20 to 30% too narrow, by our tests."], "caution": "Some of these results are doubtful; see the notes after them.", "structure": {"cell": {"a": 7.121, "b": 7.641, "c": 8.923, "alpha": 72.8, "beta": 69.95, "gamma": 66.08}, "sites": [["Rb", "2i", 0.0867, 0.1954, 0.1373], ["Rb", "2i", 0.3467, 0.5449, 0.3117], ["Ti", "2i", 0.3701, 0.0562, 0.6809], ["Se", "2i", 0.1635, 0.3722, 0.7259], ["Se", "2i", 0.2759, 0.949, 0.491], ["Se", "2i", 0.3825, 0.8242, 0.918]], "relaxed_in": "r²SCAN+rVV10", "starting_structure": "a guess, made by putting other elements into another crystal's structure, and relaxing or resizing it with learned potentials"}, "values": {"electron_mass_mₑ": 9.1, "electron_masses_by_direction_mₑ": {"at 2° from a": 3.4, "at 3° from [01−1]": 44, "at 13° from [1−1−1]": "over 50"}, "electron_density_of_states_mass_mₑ": 8.7, "effective_density_of_conduction_states_at_300_K_per_cm3": 6.5e+20, "conduction_bottom_at": "Γ", "distance_to_the_next_conduction_band_eV": 0.72, "hole_mass_mₑ": 3.7, "hole_masses_by_direction_mₑ": {"at 15° from [11−1]": 1.8, "at 11° from [111]": 6.2, "at 17° from [1−10]": 10}, "hole_density_of_states_mass_mₑ": 6.1, "effective_density_of_valence_states_at_300_K_per_cm3": 3.7e+20, "valence_top_at": "near k = (0.09, 0.32, 0.32)", "distance_to_the_next_valence_band_eV": 0.08}, "ground_state": {"method": "r²SCAN+rVV10", "program": "dft", "energy_above_hull_meV_per_atom": 16, "magnetic_order": "none"}, "notes_on_the_results": {"notes": ["Electrons, whose edge lies at Γ: 3.37 mₑ at 2° from a, 43.8 at 3° from [01−1] and 90 at 13° from [1−1−1], with a harmonic mean of 9.07. Their density-of-states mass, with all bands and valleys, is 8.71 mₑ. At the edge's own wavevector, the next band lies 0.76 eV higher. Among the states within 0.1 eV of the edge, that vertical distance falls to about 0.72 eV.", "The remaining notes are on the crystal's structure and ground state.", "The crystal lies 16 meV per atom above another structure of this formula, one from Alexandria in space group C2/c."], "on_the_method": {"known_error": "We have no test on bands as narrow as its electrons' and holes', whose masses depend strongly on the functional, and whose real carriers often hop as small polarons."}}, "run_times": {"this_property": ["r²SCAN+rVV10 single point with band energies, 5 runs (12 atoms, 36 k-points): from 17 s (bands at 74 k-points) to 31 s (bands at 286 k-points) on 16 vCPUs (Intel Xeon), summing to 2.0 min.", "r²SCAN+rVV10 single point with band energies (12 atoms, 36 k-points, bands at 1 k-point): 18 s on 4 vCPUs (Intel Xeon).", "BoltzTraP2, band interpolation and Boltzmann transport (12 atoms, 5 bands, 459 irreducible k-points): 5 s on 4 vCPUs (Intel Xeon).", "Together these used 34 vCPU-minutes."]}}